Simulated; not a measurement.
{"formula": "Y6CrSi2S14", "space_group": "P1", "property": "orbital make-up of the electronic states", "method": {"name": "r²SCAN, with Löwdin's projections of the states", "program": "our DFT code", "known_error": "In our tests on 61 crystals, our DFT code and VASP agreed within 0.05 eV on a centre and 1 point on a share nine times in ten, but another choice of orbitals often changes a share by 10 to 60% of itself, and typically moves a centre by 0.1 eV, or by 0.3 for an early metal's d and 0.7 for a metal's p."}, "notes": ["Our DFT code projects the states on free atoms' orbitals, made orthogonal by Löwdin's method, and our own script averages over energy, so counts and shares are approximate.", "A shell's centre is the mean energy of the middle 80% of its filled states, over all its element's atoms, and its marks are the means around their 10% and 90% points. Its count includes its share of the bonds, so a formally empty shell has one too.", "Energies are from the valence-band top, and states are counted down to −17 eV. A shell may have gaps between its marks, so its centre is a mean and needn't be a level. Weight in a distant band can pull a mark far out, and the centre too.", "The shares of the highest filled and the lowest empty state are means over any states that are degenerate with them. Those within 0.3 eV can differ, since a flatter band nearby can outweigh that state.", "The rest of the states lies in shells that aren't named, such as most elements' outer s, or in no orbital, as between the atoms. Most metals' empty p shells aren't projected on, so their neighbours' counts and shares take in part of that weight.", "The d shell of Y is wide enough to take in part of the neighbours' states, so its weight in the filled states can be too high.", "The remaining notes are on the crystal's structure and ground state.", "r²SCAN can choose the wrong magnetic order, or give one to a crystal that really has none."], "caution": "The crystal's structure or ground state is in some doubt; see the notes after the results.", "structure": {"cell": {"a": 5.683, "b": 9.769, "c": 9.865, "alpha": 60.6, "beta": 89.62, "gamma": 89.98}, "sites": [["Y", "1a", 0, 0, 0], ["Y", "1a", 0.0005, 0.8987, 0.5878], ["Y", "1a", 0.0033, 0.482, 0.0967], ["Y", "1a", 0.5025, 0.3586, 0.8635], ["Y", "1a", 0.5047, 0.2547, 0.4543], ["Y", "1a", 0.506, 0.7696, 0.3579], ["Cr", "1a", 0.286, 0.1279, 0.2236], ["Si", "1a", 0.4123, 0.7951, 0.8936], ["Si", "1a", 0.9196, 0.4588, 0.5586], ["S", "1a", 0.0348, 0.2906, 0.9669], ["S", "1a", 0.0514, 0.2166, 0.3781], ["S", "1a", 0.0524, 0.8857, 0.3181], ["S", "1a", 0.2645, 0.0223, 0.7516], ["S", "1a", 0.2638, 0.7126, 0.1195], ["S", "1a", 0.2651, 0.6489, 0.8116], ["S", "1a", 0.2884, 0.4617, 0.5567], ["S", "1a", 0.5184, 0.3713, 0.1373], ["S", "1a", 0.5206, 0.0403, 0.0701], ["S", "1a", 0.5367, 0.9632, 0.4857], ["S", "1a", 0.7699, 0.2315, 0.701], ["S", "1a", 0.7703, 0.6071, 0.6378], ["S", "1a", 0.7733, 0.5415, 0.3327], ["S", "1a", 0.7815, 0.7922, 0.8972]], "relaxed_in": "r²SCAN", "starting_structure": "a calculated one from the Materials Project"}, "values": {"filled_shells": {"Y 4d": {"electrons_per_atom": 1.7, "centre_eV": null, "lower_mark_eV": null, "upper_mark_eV": -2.7}, "Cr 3d": {"electrons_per_atom": 4.8, "centre_eV": -2.43, "lower_mark_eV": -5.3, "upper_mark_eV": -0.6}, "Si 3p": {"electrons_per_atom": 2.2, "centre_eV": null, "lower_mark_eV": null, "upper_mark_eV": -4.5}, "S 3p": {"electrons_per_atom": 4.7, "centre_eV": -4.14, "lower_mark_eV": -6.4, "upper_mark_eV": -2.5}}, "shares_within_0.3_eV_of_the_valence_band_top_percent": {"Cr 3d": 55, "S 3p": 29, "Y 4d": 10, "the rest": 6}, "shares_within_0.3_eV_of_the_conduction_band_bottom_percent": {"Y 4d": 39, "Cr 3d": 34, "S 3p": 17, "Si 3p": 1, "the rest": 10}, "shares_of_the_highest_filled_state_percent": {"Cr 3d": 54, "S 3p": 31, "Y 4d": 10, "the rest": 6}, "shares_of_the_lowest_empty_state_percent": {"Y 4d": 46, "Cr 3d": 29, "S 3p": 13, "Si 3p": 1, "the rest": 11}}, "ground_state": {"method": "r²SCAN", "program": "our DFT code", "energy_above_hull_meV_per_atom": 0, "magnetic_order": "antiferromagnetic"}, "notes_on_the_results": {"notes": ["Part of Y 4d lies far down, among the s bands, which pull its lower mark down to −13.5 eV, and can pull its centre too, which comes out at −5.25 eV, so neither is given as a value.", "Part of Si 3p lies far down, among the s bands, which pull its lower mark down to −14.5 eV, and can pull its centre too, which comes out at −8.88 eV, so neither is given as a value.", "The remaining notes are on the crystal's structure and ground state.", "The crystal's relaxation began in space group P3 with 23 atoms in the primitive cell, and didn't keep that symmetry.", "Without a U, the gap in r²SCAN of a compound with moments on an open d shell can be several times too narrow."]}, "run_times": {"this_property": ["Our DFT code, r²SCAN single point with density of states (46 atoms, 36 k-points, 252-point k-mesh for the density of states, spin-polarised): 12 min on 16 vCPUs (AMD EPYC)."]}}